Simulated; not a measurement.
{"formula": "C8H11Cl2O2PPd", "space_group": "P-1", "property": "Bader charges", "method": {"name": "r²SCAN+rVV10, with Bader's analysis of the density", "program": "our DFT code", "known_error": "In our tests on over 100 crystals, our DFT code's and VASP's mean charges of an element differed by 0.01 e in the median, and by about 0.3 e at most, in perchlorates, where our DFT code's match a calculation with all the electrons."}, "notes": ["Sites are numbered by element in the order of the structure's list, and are given only where an element's atoms differ by 0.05 e or more.", "A Bader charge is not an oxidation state: in a salt it's usually smaller, and in an alloy it also counts how the atoms share the space.", "Our own script averages the atoms' charges, and gives any maximum of the density on a bond between two like atoms of a non-metal or metalloid to those atoms.", "The remaining notes are on the crystal's structure and ground state.", "In a crystal of molecules, the gap in r²SCAN+rVV10 was typically 35 to 45% narrower than by G₀W₀ in our tests."], "values": {"mean_charges_e": {"Pd": 0.42, "H": 0.07, "C": -0.01, "P": 2.61, "O": -1.36, "Cl": -0.49}, "charges_of_unlike_sites_e": {"C1": 0.4, "C2": 0.39, "C3": -0.73, "C4": -0.04, "C5": -0.03, "C6": -0.03, "C7": -0.03, "C8": -0.01, "Cl1": -0.46, "Cl2": -0.53}, "mean_basin_volumes_Å3": {"Pd": 20.1, "H": 6.4, "C": 11.1, "P": 7.1, "O": 14.4, "Cl": 30.7}}, "structure": {"cell": {"a": 6.848, "b": 8.88, "c": 9.804, "alpha": 87.4, "beta": 91.5, "gamma": 69.54}, "sites": [["Pd", "2i", 0.1008, 0.3758, 0.1471], ["H", "2i", 0.0622, 0.576, 0.5606], ["H", "2i", 0.0881, 0.1055, 0.8009], ["H", "2i", 0.0924, 0.6979, 0.4185], ["H", "2i", 0.1682, 0.0114, 0.6441], ["H", "2i", 0.227, 0.9971, 0.0279], ["H", "2i", 0.2634, 0.6617, 0.5665], ["H", "2i", 0.2712, 0.4164, 0.8044], ["H", "2i", 0.3498, 0.9685, 0.7865], ["H", "2i", 0.3705, 0.9378, 0.4612], ["H", "2i", 0.3432, 0.3161, 0.5716], ["H", "2i", 0.4866, 0.26, 1.0047], ["C", "2i", 0.1048, 0.6794, 0.5292], ["C", "2i", 0.187, 0.9965, 0.7553], ["C", "2i", 0.2802, 0.9828, 0.2464], ["C", "2i", 0.3227, 0.928, 0.1151], ["C", "2i", 0.402, 0.8952, 0.3595], ["C", "2i", 0.3959, 0.3031, 0.7903], ["C", "2i", 0.4359, 0.248, 0.6599], ["C", "2i", 0.4842, 0.7847, 0.0968], ["P", "2i", 0.0663, 0.1672, 0.2573], ["O", "2i", 0.0419, 0.177, 0.4177], ["O", "2i", 0.1337, 0.8603, 0.8054], ["Cl", "2i", 0.1377, 0.6117, 0.0305], ["Cl", "2i", 0.3518, 0.3665, 0.31]], "relaxed_in": "r²SCAN+rVV10", "starting_structure": "a measured one from the Crystallography Open Database"}, "ground_state": {"method": "r²SCAN+rVV10", "program": "our DFT code", "energy_above_hull_meV_per_atom": 154, "magnetic_order": "none"}, "run_times": {"this_property": ["Our DFT code, r²SCAN+rVV10 single point with Bader charges (50 atoms, 80 k-points): 40 s on 16 vCPUs (AMD EPYC)."]}}